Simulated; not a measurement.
{"formula": "CsFeInH6", "space_group": "P312", "property": "effective masses", "method": {"name": "r²SCAN without spin–orbit coupling or phonons, as the bare bands' conductivity masses, averaged over each edge's carriers at 300 K", "program": "The DFT code and BoltzTraP2 26.3.1"}, "notes": ["A carrier's mass is the harmonic mean over directions.", "The distance to the next band is the least at one k-point, among the states within 0.1 eV of the edge.", "Spin–orbit coupling on its heavy atoms can change the masses markedly.", "Values are capped at 50 mₑ. A heavier mass is only rough, and the interpolation's noise can make it far too light.", "The remaining notes are on the crystal's structure and ground state.", "The gap in r²SCAN is typically 20 to 30% too narrow, by our tests.", "r²SCAN puts the magnetic metals Cr, Fe and Co too low in energy beside many of their compounds, so this crystal's energy above the hull may be too high."], "caution": "Some of these results are doubtful; see the notes after them.", "values": {"electron_mass_mₑ": 1.4, "electron_masses_by_direction_mₑ": {"in the ab plane": 1.4, "along c": 1.4}, "electron_density_of_states_mass_mₑ": 3.2, "effective_density_of_conduction_states_at_300_K_per_cm3": 1.4e+20, "conduction_bottom_at": "L", "distance_to_the_next_conduction_band_eV": 1.22, "hole_mass_mₑ": 11, "hole_masses_by_direction_mₑ": {"in the ab plane": 7.5, "along c": "over 50"}, "hole_density_of_states_mass_mₑ": 15, "effective_density_of_valence_states_at_300_K_per_cm3": 1.5e+21, "valence_top_at": "K", "distance_to_the_next_valence_band_eV": 0.06}, "structure": {"cell": {"a": 4.571, "c": 6.612}, "sites": [["Cs", "1a", 0, 0, 0], ["Fe", "1d", "1/3", "2/3", 0.5], ["In", "1f", "2/3", "1/3", 0.5], ["H", "6l", 0.0875, 0.3872, 0.3482]], "relaxed_in": "r²SCAN", "starting_structure": "a calculated one from the Alexandria database"}, "ground_state": {"method": "r²SCAN", "program": "dft", "energy_above_hull_meV_per_atom": 45, "magnetic_order": "none"}, "notes_on_the_results": {"notes": ["Holes, whose edge lies at K: 7.52 mₑ in the ab plane and 140 along c, with a harmonic mean of 11.0. Their density-of-states mass, with all bands and valleys, is 15.4 mₑ. At the edge's own wavevector, the next band lies 0.23 eV lower. Among the states within 0.1 eV of the edge, that vertical distance falls to about 0.06 eV.", "HSE06 puts the conduction bottom at Γ, so the electrons' masses may differ from these.", "The gap of these bands, 1.70 eV, is well under HSE06's with spin–orbit coupling, 2.96, but HSE06 can overstate the gaps of such compounds, so either may be the nearer."], "on_the_method": {"known_error": "We have no test on bands as narrow as its holes', whose masses depend strongly on the functional, and whose real carriers often hop as small polarons."}}, "run_times": {"this_property": ["r²SCAN single point with band energies, 3 runs (9 atoms, 81 k-points): from 8 s (bands at 1 k-point) to 16 s (bands at 69 k-points) on 4 vCPUs (Intel Xeon), summing to 37 s.", "r²SCAN single point with band energies, 3 runs (9 atoms, 81 k-points): from 8 s (bands at 263 k-points) to 12 s (bands at 320 k-points) on 16 vCPUs (Intel Xeon), summing to 32 s.", "BoltzTraP2, band interpolation and Boltzmann transport (9 atoms, 4 bands, 393 irreducible k-points): 9 s on 4 vCPUs (Intel Xeon).", "Together these used 12 vCPU-minutes."]}}